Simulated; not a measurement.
{"formula": "BeInAlS4", "space_group": "I-4", "property": "electric field gradients and quadrupole couplings", "method": {"name": "r²SCAN", "program": "dft", "known_error": "In our tests on 74 crystals, 83 quadrupole couplings of various elements lay typically 10% from the measured ones, and within 25% four times in five, though small ones can be far off."}, "notes": ["The gradients are for atoms at rest. Vzz is the tensor's principal value of largest size. A coupling is the size of eQVzz/h, for the isotope's tabulated quadrupole moment Q (Stone, IAEA, INDC(NDS)-0833, 2021).", "Spin–orbit coupling is left out, which can move the gradients at and beside In. In our tests it moved some heavy elements' by next to nothing, and Bi's in Bi₂Se₃ by over half.", "The remaining notes are on the crystal's structure and ground state.", "The gap in r²SCAN is typically 20 to 30% too narrow, by our tests."], "values": {"sites": {"Be": {"Vzz_1e21_V_per_m2": -0.016, "asymmetry": 0.0, "isotope": "9Be", "quadrupole_coupling_size_MHz": 0.02, "highest_NQR_line_MHz": 0.01}, "In": {"Vzz_1e21_V_per_m2": 3.76, "asymmetry": 0.0, "isotope": "115In", "quadrupole_coupling_size_MHz": 70.2, "highest_NQR_line_MHz": 11.7}, "Al": {"Vzz_1e21_V_per_m2": -0.24, "asymmetry": 0.0, "Vzz_axis": "along c", "isotope": "27Al", "quadrupole_coupling_size_MHz": 0.864, "highest_NQR_line_MHz": 0.259}, "S": {"Vzz_1e21_V_per_m2": -9.35, "asymmetry": 0.61, "isotope": "33S", "quadrupole_coupling_size_MHz": 15.7, "highest_NQR_line_MHz": 8.31}}}, "structure": {"cell": {"a": 5.403, "c": 10.062}, "sites": [["Be", "2a", 0, 0, 0], ["In", "2c", 0, 0.5, 0.25], ["Al", "2d", 0, 0.5, 0.75], ["S", "8g", 0.2174, 0.252, 0.8886]], "relaxed_in": "r²SCAN", "starting_structure": "a calculated one from the Alexandria database"}, "ground_state": {"method": "r²SCAN", "program": "dft", "energy_above_hull_meV_per_atom": 9, "magnetic_order": "none"}, "notes_on_the_results": {"notes": ["By Löwdin's projections, Al's p orbital along the axis of Vzz holds 0.52 electrons, and the two across it 0.52 each on average. These counts move charge from anions to cations, so they compare only between sites with like neighbours, and to about 0.03 electron. In our tests an imbalance of under 0.2 electron followed the gradient poorly."]}, "run_times": {"this_property": ["r²SCAN single point with electric field gradients (7 atoms, 245 k-points): 10 s on 4 vCPUs (Intel Xeon).", "r²SCAN single point (7 atoms, 245 k-points): 12 s on 4 vCPUs (Intel Xeon).", "Together these used 88 vCPU-seconds."]}}